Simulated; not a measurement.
{"formula": "Rh2Cd5", "space_group": "Pbam", "property": "optical response and colour of a metal", "method": {"name": "r²SCAN", "program": "dft", "known_error": "In our tests on 21 metals, its reflectance near 633 nm missed the measured one by 4 percentage points in the median, but by 19 to 28 in copper, TiN and AuAl₂, and in an earlier test by 38 in VN."}, "notes": ["The spectrum is that of independent particles, without local fields or spin–orbit coupling. The free electrons' damping isn't calculated, but taken as 0.1 eV. The transitions between bands are smeared by 0.1 eV, and their lifetimes, which would smooth peaks and dips, are left out.", "A reflectance is a flat surface's at normal incidence, and the colour is that of its mirror reflection in daylight. They and ε are means over polarisations. The film is free-standing and has that mean ε, and the sunlight is AM1.5G. The sphere is far smaller than the wavelength, and a value for a range is a mean over photon energy. The dip is the lowest clear local minimum from 390 to 750 nm, and its place is only rough.", "The lowest plasmon is taken as the first energy at which ε₁ rises through zero with an ε₂ under 2, or under 5 if that zero is sharp. The strongest peak of energy loss can lie far higher. Over 8 eV ε₁ often grazes zero, so the plasmon can be many eV wide, and another zero could have counted. Its energy hasn't been tested against measurement."], "structure": {"cell": {"a": 5.663, "b": 10.686, "c": 4.368}, "sites": [["Rh", "4g", 0.1419, 0.1444, 0], ["Cd", "2b", 0, 0, 0.5], ["Cd", "4g", 0.1637, 0.4024, 0], ["Cd", "4h", 0.1041, 0.7244, 0.5]], "relaxed_in": "r²SCAN", "starting_structure": "a calculated one from the Materials Cloud three-dimensional crystals database, as copied in the data set Massive Atomic Diversity"}, "values": {"unscreened_plasma_energy_of_free_electrons_eV": 4.06, "least_unscreened_plasma_energy_over_polarisations_eV": 2.69, "polarisation_of_plasmon_and_onset": "along c", "lowest_plasmon_eV": 10.47, "interband_onset_eV": null, "reflectance_percent": {"450 nm": 39, "550 nm": 42, "633 nm": 50, "650 nm": 52}, "permittivity_at_633_nm": {"ε1": -0.57, "ε2": 13}, "dip_in_reflectance": {"wavelength_nm": 430, "reflectance_percent": 38}, "interband_ε2": {"0.5 eV": 40, "0.75 eV": 21, "1 eV": 18, "1.25 eV": 18, "1.5 eV": 17, "2 eV": 13, "3 eV": 12, "5 eV": 6.2}, "plasmonic_quality_−ε1/ε2_at_633_nm": 0.04, "colour_CIELAB": {"L*": 71, "a*": 5, "b*": 5, "C*": 7}, "sunlight_absorbed_by_an_opaque_piece_percent": 46, "daylight_through_a_10_nm_film_percent": 36, "width_of_hyperbolic_range_eV": 0.0, "absorption_of_a_small_sphere_in_water_um2_per_um3": {"400 to 700 nm": 17, "700 to 1350 nm": 6.3}, "mean_interband_ε2_from_800_to_2500_nm": 21}, "ground_state": {"method": "r²SCAN", "program": "dft", "energy_above_hull_meV_per_atom": 0, "magnetic_order": "none"}, "notes_on_the_results": {"notes": ["The free electrons' plasma energy is 4.06 eV (2.7 along a, 3.1 along b and 5.7 along c). The plasmon is given for light polarised along c, where the crystal conducts best. That polarisation's ε₁ first rises through zero at 2.29 eV, but with an ε₂ of 6.8 that is too damped to count as a plasmon. The lowest zero that is sharp, or has little loss, is the plasmon at 10.47 eV.", "Up to 8 eV, the mean ε₂ of the transitions between bands has a local peak of 18 at 3.4 eV. For light polarised along c, the ε₂ of the transitions between bands is already over 1 at 0.3 eV, the lowest energy that is looked at, so no onset is given. A clear window, in which it stays under 1 just above the plasmon, is looked for only where the plasmon lies under 5 eV.", "At 633 nm, by axis, ε is 2.4 + 16i along a, −0.11 + 16i along b and −4.0 + 7.9i along c. Depending on the polarisation, it reflects 47% along a, 50% along b and 52% along c, a contrast of 5 points.", "Between 0.5 and 5 eV, a small sphere of it in water absorbs with its most prominent peak at 2.24 eV, where its cross-section for each volume is 19 μm² per μm³ and ε is −0.52 + 6.9i for the polarisation that absorbs most. By 5 eV that cross-section has risen further, to 82. The sphere's plasmon needs ε₁ near −3.5 and a small ε₂.", "From 0.73 eV to 2.28 eV, ε₁ is negative for one polarisation and positive for another, and that is the widest of several such stretches. But to count as hyperbolic it has to be larger in size than ε₂ in both, and no such range is 0.05 eV wide. Within that stretch it comes nearest at 1.24 eV, where ε is 4.0 + 28i along a, 12 + 19i along b and −18 + 9.9i along c."]}, "run_times": {"this_property": ["r²SCAN single point with independent-particle optics (14 atoms, 240 k-points, 120-point k-mesh for the optics, 234 bands, k·p interpolation between the k-points): 2.8 min on 4 vCPUs (AMD EPYC)."]}}